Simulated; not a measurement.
{"material": "amorphous Ag₁₄Te₈₆", "family": "selector and phase-change alloys", "design": {"base": "Te", "second": "Ag", "second_percent": 14, "third": null, "third_percent": 0, "fourth": null, "fourth_percent": 0}, "nominal_atomic_percent": {"Ag": 14.0, "Te": 86.0}, "method": "One cell of this glass, which learned potentials quenched from the melt and DFT then relaxed. One cell's values scatter about the glass's. The melts were cooled under a load, which was chosen to bring six trial glasses near their measured densities. So fast a quench leaves more disorder than a real glass has, and the composition may really crystallise or unmix. VASP then calculated the cells in r²SCAN+rVV10 at one k-point, without spin. A cell counts as relaxed if no force is over 0.15 eV/Å. A learned potential proposes how the ions follow a strain or a field, and directions in which it slides are pinned. That can leave one cell's modulus a fifth too high. The moduli are Voigt's averages, an upper bound. Neighbours are counted within 0.4 Å of the sum of their covalent radii but not across four-membered rings, and their means are over the atoms. The mean bond length averages each kind of bond's median. The formation energy is from the elements' crystals and molecules, whose runs had their own cutoff and k-meshes, with no correction. The electrons' responses are plain r²SCAN's. The spectrum is of independent electrons on a finer mesh, with the empty bands raised by HSE06's shift. Tauc's line is fitted where α is 100,000 to 400,000 per cm. The index is at 1550 nm, from that spectrum alone. The index leaves out the defects' absorption, below the Tauc gap or under 0.25 eV in r²SCAN. A nearly gapless cell's index can be a fifth from the others'.", "check_against_measurements": {"summary": "Against measurements on chalcogenide films and glasses, this method's mean error, and its root-mean-square error in a change, were: density 3% low and 4% (32 cases, and 1 with no value); Young's modulus 14% low and 20% (32 cases); index 7% high and 11% (18 cases); dielectric constant κ 4% high and 24% (8 cases, and 2 with no value); Tauc gap 22% low and 29% (27 cases). Over amorphous materials of all sorts, they were 1% high and 2% for 50 bond lengths, and 1% high and 13% for 53 coordination numbers. Between like materials the Tauc gap did no better than predicting no change. There were too few cases to judge dielectric constant κ. No formation energy or thermal conductivity was compared.", "properties": {"density": {"bar": "met", "least_change_taken_as_resolved": "10%"}, "Young's modulus": {"bar": "missed, with an error in a change of 20%, against a bar of 13% and 44% for predicting no change", "least_change_taken_as_resolved": "22%"}, "refractive index": {"bar": "missed, with an error in a change of 11%, against a bar of 3.5% and 22% for predicting no change", "least_change_taken_as_resolved": "13%"}, "mean bond length": {"bar": "missed, with an error in a change of 2.7% among films, against a bar of 2% and 22% for predicting no change", "least_change_taken_as_resolved": "4%"}, "mean coordination number": {"bar": "missed, with an error in a change of 13% (15% among films), against a bar of 10% and 69% for predicting no change", "least_change_taken_as_resolved": "17%"}}, "failed": {"Tauc gap, between like materials": "an error in a change of 29%, against a bar of 9% and 24% for predicting no change"}}, "atoms_in_the_cell": {"Ag": 14, "Te": 86}, "density_g_per_cm3": 6.359, "youngs_modulus_gpa": 29.568, "mean_coordination": 3.1, "mean_bond_length_angstrom": 2.891, "formation_energy_ev_per_atom": 0.082, "refractive_index": 5.689, "bulk_modulus_gpa": 25.078, "shear_modulus_gpa": 11.342, "hse06_gap_between_levels_at_gamma_ev": 0.318, "failures": ["It gave no response to a field. Its gap in r²SCAN is under 0.25 eV, which is too narrow for a finite field."], "structure_from_the_learned_potential": {"cubic_cell_side_angstrom": 14.628, "positions_angstrom": {"Ag": [[11.353, 4.768, 11.083], [0.06, 6.319, 2.959], [10.23, 5.682, 0.292], [2.762, 13.545, 8.119], [6.037, 12.218, 14.047], [9.718, 5.622, 6.248], [11.123, 13.208, 14.184], [1.353, 0.589, 13.033], [3.926, 10.608, 2.551], [10.511, 9.033, 10.251], [12.95, 14.017, 9.918], [13.524, 1.916, 1.977], [1.924, 2.492, 9.289], [8.633, 9.955, 4.404]], "Te": [[10.856, 11.64, 4.49], [12.308, 6.593, 13.081], [14.526, 13.82, 7.586], [11.8, 11.15, 1.597], [8.526, 10.759, 9.157], [3.453, 13.574, 14.291], [0.364, 7.861, 11.89], [5.164, 11.865, 11.064], [8.578, 13.411, 10.955], [14.139, 13.53, 4.535], [9.722, 2.515, 9.977], [14.344, 1.613, 10.91], [0.661, 8.665, 1.724], [14.459, 4.708, 14.246], [1.902, 5.082, 6.413], [13.674, 14.62, 14.553], [5.185, 10.103, 6.985], [1.997, 11.071, 9.316], [0.982, 12.58, 11.53], [2.513, 6.908, 8.537], [1.68, 6.904, 14.362], [1.63, 2.099, 2.196], [4.277, 2.775, 7.499], [4.793, 9.711, 14.623], [12.402, 11.237, 10.288], [12.557, 2.651, 12.826], [5.616, 1.524, 9.768], [9.533, 3.177, 4.803], [12.341, 1.052, 4.361], [11.288, 1.744, 7.755], [5.642, 4.136, 3.82], [11.083, 3.04, 1.079], [14.235, 10.464, 7.941], [14.385, 6.838, 5.815], [2.212, 3.102, 14.002], [5.507, 12.733, 8.271], [14.54, 12.625, 1.7], [2.392, 4.392, 11.217], [12.327, 4.973, 3.248], [10.907, 0.245, 11.637], [0.573, 1.857, 6.906], [6.229, 13.97, 5.511], [13.453, 4.665, 9.164], [5.7, 0.474, 2.844], [5.204, 6.082, 8.281], [3.09, 0.717, 5.969], [10.708, 7.876, 7.672], [5.129, 4.801, 10.966], [4.804, 7.119, 12.599], [3.298, 0.175, 10.711], [6.702, 0.463, 12.614], [3.058, 8.643, 11.044], [7.23, 12.844, 1.998], [12.661, 10.918, 13.122], [9.881, 14.4, 3.506], [12.235, 9.191, 5.685], [6.775, 8.154, 1.297], [4.582, 5.7, 1.633], [2.854, 13.198, 2.368], [8.08, 8.963, 7.066], [10.845, 12.223, 7.355], [10.918, 7.266, 2.549], [5.423, 7.453, 5.456], [9.313, 14.489, 7.204], [6.371, 4.262, 14.402], [8.739, 11.744, 13.314], [9.545, 0.63, 0.747], [8.58, 7.115, 4.094], [0.087, 10.4, 4.096], [7.149, 2.52, 6.171], [10.606, 8.945, 13.023], [8.212, 4.671, 8.519], [12.515, 4.696, 6.35], [8.111, 3.79, 2.427], [2.161, 4.534, 3.321], [1.768, 9.266, 5.967], [3.285, 8.063, 3.64], [8.478, 2.597, 12.949], [8.077, 6.798, 13.578], [13.963, 7.436, 9.08], [9.076, 6.407, 10.622], [9.021, 10.209, 1.472], [6.067, 11.272, 4.373], [6.638, 9.491, 10.806], [1.905, 11.05, 13.647], [4.941, 1.658, 0.158]]}}, "structure_relaxed_by_dft": {"cubic_cell_side_angstrom": 14.828, "positions_angstrom": {"Ag": [[11.474, 4.921, 11.188], [0.372, 6.415, 3.098], [10.275, 5.768, 0.402], [2.876, 13.889, 8.068], [5.982, 12.258, 14.382], [10.139, 5.9, 6.323], [11.08, 13.529, 14.206], [1.259, 0.533, 13.093], [3.046, 10.141, 2.011], [10.744, 8.797, 10.564], [12.84, 14.713, 9.651], [13.501, 2.11, 1.927], [2.023, 2.559, 9.371], [8.803, 10.166, 4.635]], "Te": [[10.993, 11.831, 4.76], [12.427, 6.643, 13.283], [14.79, 14.132, 7.684], [11.827, 11.36, 1.977], [8.499, 10.609, 9.643], [3.355, 13.515, 14.598], [0.27, 8.173, 12.104], [5.172, 12.359, 11.424], [8.965, 13.531, 10.659], [14.288, 13.767, 4.685], [9.81, 2.755, 9.913], [14.555, 1.684, 10.919], [0.618, 8.731, 1.639], [14.651, 4.671, 14.085], [2.056, 5.159, 6.518], [13.755, 0.056, 14.725], [5.344, 10.14, 7.025], [2.15, 11.365, 9.483], [0.918, 12.873, 11.566], [2.7, 6.931, 8.695], [1.61, 7.025, 14.391], [1.417, 1.978, 1.961], [4.416, 3.074, 7.363], [4.921, 9.64, 14.826], [12.799, 10.765, 10.543], [12.74, 2.674, 12.928], [5.844, 1.558, 9.818], [9.784, 3.495, 4.743], [12.56, 1.133, 4.397], [11.307, 1.914, 7.656], [5.917, 4.187, 4.173], [11.091, 3.001, 0.792], [14.426, 10.67, 8.202], [14.756, 7.089, 5.96], [2.21, 3.012, 14.027], [5.572, 12.972, 8.111], [14.446, 12.871, 1.795], [2.539, 4.414, 11.339], [12.754, 5.133, 3.267], [10.986, 0.368, 11.78], [0.662, 2.019, 7.012], [6.83, 13.547, 5.716], [13.597, 4.795, 9.283], [5.942, 0.714, 3.065], [5.399, 6.111, 8.387], [3.028, 0.978, 5.913], [10.928, 8.131, 7.858], [5.278, 4.819, 11.13], [4.851, 7.156, 12.727], [3.451, 0.359, 10.634], [6.876, 0.21, 12.223], [3.019, 8.855, 11.197], [7.173, 13.181, 2.078], [12.547, 11.093, 13.789], [10.073, 14.714, 3.731], [12.551, 9.549, 5.847], [6.745, 8.071, 1.376], [4.358, 5.774, 1.846], [2.748, 12.903, 2.371], [8.232, 9.102, 7.288], [11.096, 12.67, 8.752], [11.267, 7.409, 2.5], [5.646, 7.544, 5.555], [9.628, 14.611, 7.045], [6.588, 3.752, 14.497], [8.691, 11.545, 13.82], [9.6, 0.577, 0.932], [9.031, 7.408, 4.145], [0.186, 10.581, 4.203], [7.407, 2.77, 6.19], [10.622, 9.064, 13.344], [8.486, 4.901, 8.475], [12.805, 4.911, 6.217], [8.25, 4.01, 2.452], [2.211, 4.286, 3.228], [1.948, 9.436, 6.006], [3.396, 7.849, 3.782], [8.647, 2.296, 13.062], [8.031, 6.793, 13.86], [14.351, 7.44, 9.063], [9.059, 6.498, 10.867], [9.003, 10.401, 1.506], [6.08, 11.221, 4.349], [6.24, 9.772, 11.048], [1.634, 11.373, 13.759], [4.988, 1.634, 0.628]]}}, "run_times": ["melt and quench on the learned potential PET-MAD-S 1.6 (with VASP's single points, to correct its pressure), 6 runs (100 atoms): 5,332 to 8,372 s each on 4 vCPUs (AMD EPYC).", "r²SCAN+rVV10 relaxation in VASP, 6 runs (100 atoms): 1,496 to 5,544 s each on 16 vCPUs (AMD EPYC, Intel Xeon).", "a step, with no result, 4 runs: 108 to 197 s each on 16 vCPUs (AMD EPYC).", "r²SCAN+rVV10 elastic constants in VASP, 5 runs (100 atoms): 1,435 to 2,480 s each on 16 vCPUs (AMD EPYC).", "HSE06 levels in VASP, 4 runs (100 atoms): 291 to 628 s each on 16 vCPUs (AMD EPYC, Intel Xeon).", "r²SCAN optical spectrum in VASP, 4 runs (100 atoms): 926 to 1,501 s each on 16 vCPUs (AMD EPYC).", "r²SCAN+rVV10 elastic constants in VASP, with no result: 270 s on 16 vCPUs (AMD EPYC)."]}